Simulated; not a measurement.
{"formula": "BiMoS", "space_group": "C2/m", "property": "optical response and colour of a metal", "method": {"name": "r²SCAN+rVV10", "program": "dft", "known_error": "In our tests on 21 metals, its reflectance near 633 nm missed the measured one by 4 percentage points in the median, but by 19 to 28 in copper, TiN and AuAl₂, and in an earlier test by 38 in VN."}, "notes": ["The spectrum is that of independent particles, without local fields or spin–orbit coupling. The free electrons' damping isn't calculated, but taken as 0.1 eV. The transitions between bands are smeared by 0.1 eV, and their lifetimes, which would smooth peaks and dips, are left out.", "A reflectance is a flat surface's at normal incidence, and the colour is that of its mirror reflection in daylight. They and ε are means over polarisations. The film is free-standing and has that mean ε, and the sunlight is AM1.5G. The sphere is far smaller than the wavelength, and a value for a range is a mean over photon energy.", "The lowest plasmon is taken as the first energy at which ε₁ rises through zero with an ε₂ under 2, or under 5 if that zero is sharp. The strongest peak of energy loss can lie far higher. Over 8 eV ε₁ often grazes zero, so the plasmon can be many eV wide, and another zero could have counted. Its energy hasn't been tested against measurement."], "values": {"unscreened_plasma_energy_of_free_electrons_eV": 3.43, "least_unscreened_plasma_energy_over_polarisations_eV": 2.27, "polarisation_of_plasmon_and_onset": "in the direction in which the crystal conducts best", "lowest_plasmon_eV": 19.48, "interband_onset_eV": null, "reflectance_percent": {"450 nm": 47, "550 nm": 48, "633 nm": 48, "650 nm": 48}, "permittivity_at_633_nm": {"ε1": 12, "ε2": 18}, "interband_ε2": {"0.5 eV": 13, "0.75 eV": 7.9, "1 eV": 9.6, "1.25 eV": 13, "1.5 eV": 18, "2 eV": 18, "3 eV": 18, "5 eV": 11}, "colour_CIELAB": {"L*": 75, "a*": 0, "b*": 1, "C*": 1}, "sunlight_absorbed_by_an_opaque_piece_percent": 53, "daylight_through_a_10_nm_film_percent": 23, "width_of_hyperbolic_range_eV": 0.17, "absorption_of_a_small_sphere_in_water_um2_per_um3": {"400 to 700 nm": 11, "700 to 1350 nm": 3.8}, "mean_interband_ε2_from_800_to_2500_nm": 12}, "structure": {"cell": {"a": 13.022, "b": 3.24, "c": 6.702, "beta": 111.49}, "sites": [["Bi", "4i", 0.1248, 0, 0.4748], ["Mo", "4i", 0.2382, 0, 0.1528], ["S", "4i", 0.3906, 0, 0.042]], "relaxed_in": "r²SCAN+rVV10", "starting_structure": "a calculated one from the Alexandria database"}, "ground_state": {"method": "r²SCAN+rVV10", "program": "dft", "energy_above_hull_meV_per_atom": 56, "magnetic_order": "none"}, "notes_on_the_results": {"notes": ["The free electrons' plasma energy is 3.43 eV (4.3 at 10° from a, 3.4 along b and 2.3 at 32° from c). The plasmon is given for light polarised in the direction in which the crystal conducts best. That polarisation's ε₁ first rises through zero at 0.86 eV, but with an ε₂ of 12 that is too damped to count as a plasmon. The lowest zero that is sharp, or has little loss, is the plasmon at 19.48 eV.", "Up to 8 eV, the mean ε₂ of the transitions between bands has a local peak of 19 at 2.8 eV. For light polarised in the direction in which the crystal conducts best, the ε₂ of the transitions between bands is already over 1 at 0.3 eV, the lowest energy that is looked at, so no onset is given. A clear window, in which it stays under 1 just above the plasmon, is looked for only where the plasmon lies under 5 eV.", "At 633 nm, by axis, ε is 1.5 + 21i at 12° from a, 13 + 13i at 33° from c and 21 + 21i along b. Depending on the polarisation, the reflectance runs from 41 to 53%, a contrast of 13 points by the unrounded values.", "Between 0.5 and 5 eV, a small sphere of it in water absorbs with its most prominent peak at 0.80 eV, where its cross-section for each volume is 5.7 μm² per μm³ and ε is 1.2 + 7.8i for the polarisation that absorbs most. By 5 eV that cross-section has risen further, to 46. The sphere's plasmon needs ε₁ near −3.5 and a small ε₂.", "From 0.55 eV to 0.72 eV the crystal is hyperbolic: ε₁ is negative for one polarisation and positive for another, and in both larger in size than ε₂. The loss matters least at 0.60 eV, where ε is −29 + 18i along a and 12 + 7.3i perpendicular to the ab plane. Its lower end is set by the positive ε₁, and just beyond it ε is 7.6 + 7.6i nearly perpendicular to the ab plane. Its upper end is set by the negative ε₁, and just beyond it ε is −13 + 13i along a."]}, "run_times": {"this_property": ["r²SCAN+rVV10 single point with independent-particle optics (6 atoms, 525 k-points, 84 bands, k·p interpolation between the k-points): 55 s on 16 vCPUs (Intel Xeon)."]}}